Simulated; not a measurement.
{"formula": "ScTiGa6", "space_group": "P4/mmm", "property": "Bader charges", "method": {"name": "r²SCAN, with Bader's analysis of the density", "program": "our DFT code", "known_error": "In our tests on over 100 crystals, our DFT code's and VASP's mean charges of an element differed by 0.01 e in the median, and by about 0.3 e at most, in perchlorates, where our DFT code's match a calculation with all the electrons."}, "notes": ["A Bader charge is not an oxidation state: in a salt it's usually smaller, and in an alloy it also counts how the atoms share the space.", "Our own script averages the atoms' charges, and gives any maximum of the density on a bond between two like atoms of a non-metal or metalloid to those atoms.", "Electrons between the atoms, as in an electride, count as an atom's unless the density has a maximum there."], "values": {"mean_charges_e": {"Sc": 1.38, "Ti": 1.2, "Ga": -0.43}, "mean_basin_volumes_Å3": {"Sc": 11.0, "Ti": 11.3, "Ga": 17.7}}, "structure": {"cell": {"a": 5.676, "c": 3.995}, "sites": [["Sc", "1a", 0, 0, 0], ["Ti", "1c", 0.5, 0.5, 0], ["Ga", "2f", 0, 0.5, 0], ["Ga", "4k", 0.2546, 0.2546, 0.5]], "relaxed_in": "r²SCAN", "starting_structure": "a calculated one from the Alexandria database"}, "ground_state": {"method": "r²SCAN", "program": "our DFT code", "energy_above_hull_meV_per_atom": 31, "magnetic_order": "none"}, "run_times": {"this_property": ["Our DFT code, r²SCAN single point with Bader charges (8 atoms, 648 k-points): 20 s on 4 vCPUs (AMD EPYC)."]}}